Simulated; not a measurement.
{"formula": "Ra3Nb2VO9", "space_group": "P-3m1", "property": "magnetocrystalline anisotropy and orbital moments", "method": {"name": "r²SCAN with spin–orbit coupling, in the projected form, by second variation", "program": "dft", "known_error": "On insulators with first-row d³ or high-spin d⁵ ions in our tests, it missed the measured anisotropy by up to 0.35 meV per magnetic atom. On eight of those in the DFT code, second variation missed by up to 0.13 meV, which was half of that crystal's measured value, and gave the wrong sign for one with a tiny anisotropy. r²SCAN has no unique form for spins that can tilt. On 60 random magnets with small cells, in the DFT code but with older PAW data and coarser k-meshes, the spin–orbit part in its multicollinear form, which we trust less, differed from the projected form's by a median of 21%, and had the other sign for 6. In the projected form, second variation came within 10% of self-consistent runs for 56 of the 58 of those that had both."}, "notes": ["These values belong to the calculated collinear order, which may well not be the real one, and another order would have others.", "Spin–orbit coupling is added to the collinear state by second variation. In r²SCAN the spin moments within atomic spheres are V ±2.06 μB. This calculation leaves out the U, so its moments and gap differ from the ground state's. Without spin–orbit coupling, and on a rough k-mesh, the gap is about 0.8 eV.", "With so heavy an element, second variation can be a third off a self-consistent result.", "The anisotropy is for 0 K, and includes the dipolar energy. We haven't tested the orbital moments against measurements.", "The remaining notes are on the crystal's structure and ground state.", "Nearly all the compounds of Ra from which the hull is built are copies of like elements' compounds, so a missing competing phase is likelier than usual.", "In our tests on oxides, the gap in r²SCAN with a U missed measured ones by 0.5 eV on average, and was about as often too wide as too narrow.", "r²SCAN+U can choose the wrong magnetic order, or give one to a crystal that really has none."], "caution": "The crystal's structure or ground state is in some doubt; see the notes after the results.", "structure": {"cell": {"a": 5.86, "c": 7.191}, "sites": [["Ra", "1a", 0, 0, 0], ["Ra", "2d", "1/3", "2/3", 0.3341], ["Nb", "2d", "1/3", "2/3", 0.8235], ["V", "1b", 0, 0, 0.5], ["O", "3e", 0.5, 0, 0], ["O", "6i", 0.173, 0.827, 0.6756]], "relaxed_in": "r²SCAN+U (U = 1 eV on V)", "starting_structure": "a guess, made by putting other elements into another crystal's structure, with its cell estimated from like compounds, by learned potentials and a fit to DFT's volumes"}, "values": {"anisotropy_constant_MJ_per_m3": 0.022, "anisotropy_energy_meV_per_magnetic_atom": 0.03, "easy_axis": "c", "hard_axis": "[120]", "direction_is_clear_of_the_known_error": false, "orbital_moments_μB": {"spins along c": {"V": -0.028}, "spins along a": {"V": -0.028}}}, "ground_state": {"method": "r²SCAN+U", "program": "dft", "energy_above_hull_meV_per_atom": 0, "magnetic_order": "antiferromagnetic"}, "notes_on_the_results": {"notes": ["In the calculated order, spins are opposed in 2/3 of the V–V pairs at 5.86 Å and in none at 7.19 Å. The real crystal's pattern can be another.", "The easiest direction comes out as c. Spins along a cost 0.0295 meV per magnetic atom more, and along [120], the hardest, 0.0423. The barrier between the first two is K = 0.0221 MJ/m³. K is less than semilocal functionals usually miss by in an insulator, so which direction is easier isn't settled. The order has less symmetry than the crystal, and this is for the domain whose spins are reversed by the shortest step along [110] and kept by that along a.", "In meV per magnetic atom, the energy along a less that along c is made of +0.0310 from spin–orbit coupling in second variation and −0.0015 from the dipolar fields between the atoms (without a sample's shape). Half the change in each element's spin–orbit energy is Ra +0.0165, Nb +0.0074, V +0.0071, O −0.0002. That splits what two elements cause together equally between them, and would add up to the first part if second order were exact.", "Orbital moments are means over a site's atoms, projected on orthogonalised (Löwdin) atomic orbitals, in second variation, and positive where parallel to the atom's spin.", "The dipolar part is summed over the spin density of the run without spin–orbit coupling. It leaves out each atom's field on itself, taking an atom to be all the points that lie nearest to it. With touching spheres as the atoms, it would be −0.0023 meV per magnetic atom, in place of −0.0015.", "In its projected form, r²SCAN sees the spin density only along the direction that is being tested, so a tilt of the spins away from that direction has no exchange field.", "The finest k-mesh has 384 points, with a smearing of 0.05 eV. The directions are compared by their free energies at that smearing. The PAW data and the cutoff, of 594 eV, are the defaults of the DFT code.", "The remaining notes are on the crystal's structure and ground state.", "A non-collinear magnetic order, of which none was calculated, is likely to be lower."]}, "run_times": {"this_property": ["r²SCAN single point, 2 runs (30 atoms, spin-polarised): 17 s (24 k-points) and 30 s (48 k-points) on 8 vCPUs (Intel Xeon).", "NumPy and SciPy, dipolar sum over the spin density: 18 s on 8 vCPUs (Intel Xeon).", "r²SCAN single point with force-theorem magnetic anisotropy, continued from the converged state, 2 runs (30 atoms, 48 k-points, spin-polarised): 92 s and 6.0 min (384-point k-mesh for the non-self-consistent bands) on 8 vCPUs (Intel Xeon).", "Together these used 69 vCPU-minutes."]}}